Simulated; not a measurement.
{"formula": "Dy2CoGe2", "space_group": "C2/m", "property": "plasma frequency and Fermi velocity", "method": {"name": "r²SCAN", "program": "Our DFT code and BoltzTraP2 26.3.1", "known_error": "In our tests on 28 metals, its plasma frequencies missed the measured ones by 13% in the median and were mostly too high, most of all in the magnets Fe and FeSn, at 1.7 and 2.6 times the measured."}, "notes": ["BoltzTraP2 interpolated the bands from 3128 irreducible k-points. The sums over the Fermi surface are at 300 K, without spin–orbit coupling. The plasma frequency is Drude's, unscreened. All electrons are taken to have one mean free path λ, which isn't calculated. Correlations that make electrons heavier are left out.", "These are the figures of the magnetic order that is given, and can change much with that order.", "The remaining notes are on the crystal's structure and ground state.", "Dy is calculated as trivalent, with its 4f electrons held in the core, so their moment and levels are left out. Its PAW file is pslibrary's, regenerated with an added f projector that was set by agreement with VASP.", "r²SCAN puts the magnetic metals Cr, Fe and Co too low in energy beside many of their compounds, so one that has been made can seem unstable, most of all where that element is among its competing phases.", "r²SCAN can give a metal moments that are too large, or that the real one lacks, and can choose the wrong order."], "structure": {"cell": {"a": 10.437, "b": 4.215, "c": 10.16, "beta": 118.66}, "sites": [["Dy", "4i", 0.0059, 0, 0.3329], ["Dy", "4i", 0.1852, 0, 0.1067], ["Co", "4i", 0.273, 0, 0.6312], ["Ge", "4i", 0.3464, 0, 0.4308], ["Ge", "4i", 0.4877, 0, 0.1263]], "relaxed_in": "r²SCAN", "starting_structure": "a calculated one from the Materials Project"}, "values": {"plasma_frequency_eV": 1.56, "rms_fermi_velocity_1e5_m_per_s": 2.03, "resistivity_times_mean_free_path_1e-16_ohm_m2": 46.1, "lowest_plasma_frequency_eV": 1.14, "highest_plasma_frequency_eV": 1.96, "resistivity_times_mean_free_path_along_best_axis_1e-16_ohm_m2": 30.4, "resistivity_times_mean_free_path_along_worst_axis_1e-16_ohm_m2": 79.4}, "ground_state": {"method": "r²SCAN", "program": "our DFT code", "energy_above_hull_meV_per_atom": 10, "magnetic_order_without_4f_moments": "antiferromagnetic"}, "notes_on_the_results": {"notes": ["The plasma frequency is 1.96 eV along b, 1.47 at 8° from the normal to the bc plane and 1.14 at 8° from c, with a root mean square of 1.56. On their own k-mesh, these sums have 0.44 states per eV and atom at the Fermi level.", "The resistivity times λ is 30.4 × 10⁻¹⁶ Ω m² along b, 51.1 at 11° from the normal to the bc plane and 79.4 at 11° from c, with a harmonic mean of 46.1."]}, "run_times": {"this_property": ["Our DFT code, r²SCAN single point with band energies, 17 runs (20 atoms, 256 k-points, spin-polarised): from 2.8 min (bands at 148 k-points) to 4.9 min (bands at 481 k-points) on 16 vCPUs (AMD EPYC), summing to 68 min.", "BoltzTraP2, band interpolation and Boltzmann transport, 5 runs (20 atoms): from 5 s (21 bands, 64 irreducible k-points) to 65 s (22 bands, 3,128 irreducible k-points) on 4 vCPUs (AMD EPYC), summing to 90 s.", "Together these used 18 vCPU-hours."]}}